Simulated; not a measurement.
{"formula": "BaCu5In2", "space_group": "Immm", "property": "optical response and colour of a metal", "method": {"name": "r²SCAN", "program": "dft", "known_error": "In our tests on 21 metals, its reflectance near 633 nm missed the measured one by 4 percentage points in the median, but by 19 to 28 in copper, TiN and AuAl₂, and in an earlier test by 38 in VN."}, "notes": ["The spectrum is that of independent particles, without local fields or spin–orbit coupling. The free electrons' damping isn't calculated, but taken as 0.1 eV. The transitions between bands are smeared by 0.1 eV, and their lifetimes, which would smooth peaks and dips, are left out.", "A reflectance is a flat surface's at normal incidence, and the colour is that of its mirror reflection in daylight. They and ε are means over polarisations. The film is free-standing and has that mean ε, and the sunlight is AM1.5G. The sphere is far smaller than the wavelength, and a value for a range is a mean over photon energy.", "r²SCAN puts the filled d bands of Cu too high, so any transitions from them begin too low, in a true metal by some tenths of an eV.", "The lowest plasmon is taken as the first energy at which ε₁ rises through zero with an ε₂ under 2, or under 5 if that zero is sharp. The strongest peak of energy loss can lie far higher. Over 8 eV ε₁ often grazes zero, so the plasmon can be many eV wide, and another zero could have counted. Its energy hasn't been tested against measurement."], "values": {"unscreened_plasma_energy_of_free_electrons_eV": 5.15, "least_unscreened_plasma_energy_over_polarisations_eV": 4.63, "polarisation_of_plasmon_and_onset": "along a", "lowest_plasmon_eV": 10.75, "interband_onset_eV": null, "reflectance_percent": {"450 nm": 54, "550 nm": 70, "633 nm": 75, "650 nm": 75}, "permittivity_at_633_nm": {"ε1": -16, "ε2": 13}, "interband_ε2": {"0.5 eV": 75, "0.75 eV": 59, "1 eV": 41, "1.25 eV": 33, "1.5 eV": 25, "2 eV": 12, "3 eV": 7.7, "5 eV": 4.5}, "plasmonic_quality_−ε1/ε2_at_633_nm": 1.2, "colour_CIELAB": {"L*": 87, "a*": 1, "b*": 13, "C*": 13}, "sunlight_absorbed_by_an_opaque_piece_percent": 29, "daylight_through_a_10_nm_film_percent": 37, "width_of_hyperbolic_range_eV": 0.0, "absorption_of_a_small_sphere_in_water_um2_per_um3": {"400 to 700 nm": 25, "700 to 1350 nm": 3.5}, "mean_interband_ε2_from_800_to_2500_nm": 45}, "structure": {"cell": {"a": 4.204, "b": 6.734, "c": 10.957}, "sites": [["Ba", "2a", 0, 0, 0], ["Cu", "2d", 0.5, 0, 0.5], ["Cu", "8l", 0, 0.1739, 0.3863], ["In", "4j", 0.5, 0, 0.2588]], "relaxed_in": "r²SCAN", "starting_structure": "a guess, made by putting other elements into a known structure and scaling its cell"}, "ground_state": {"method": "r²SCAN", "program": "dft", "energy_above_hull_meV_per_atom": 237, "magnetic_order": "none"}, "notes_on_the_results": {"notes": ["The free electrons' plasma energy is 5.15 eV (5.6 along a, 5.2 along b and 4.6 along c). The plasmon is given for light polarised along a, where the crystal conducts best. With the transitions between bands, the lowest plasmon lies at 10.75 eV, where that polarisation's ε₁ rises through zero and ε₂, with the free electrons' part, is 1.1.", "For light polarised along a, the ε₂ of the transitions between bands is already over 1 at 0.3 eV, the lowest energy that is looked at, so no onset is given. A clear window, in which it stays under 1 just above the plasmon, is looked for only where the plasmon lies under 5 eV.", "At 633 nm, depending on the polarisation, it reflects 77% along a, 76% along b and 72% along c, a contrast of 5 points.", "The absorption of a small sphere of it in water has no strong, clear peak between 0.5 and 5 eV, but rises to 109 μm² per μm³ by 5 eV. The sphere's plasmon needs ε₁ near −3.5 and a small ε₂."]}, "run_times": {"this_property": ["r²SCAN single point with independent-particle optics (8 atoms, 384 k-points, 119 bands, k·p interpolation between the k-points): 2.4 min on 4 vCPUs (AMD EPYC)."]}}